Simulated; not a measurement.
{"formula": "KBr2Cl4", "space_group": "I-42d", "property": "magnetic ground state among collinear orders", "method": {"name": "r²SCAN+rVV10", "program": "dft", "known_error": "On oxides and halides that come out as metals without a U in our tests, it told rightly whether a magnet has a net moment or is an antiferromagnet in 25 of 44, and gave moments to 32 of 38 that have no magnetic order. Its competing phases and elements may have used any of our builds. Put on one zero, their energies agreed within 0.13 meV per atom in nine of ten, but about one magnetic run in fifty ended in another state."}, "notes": ["The moments are spins alone, and a site's is that within a sphere whose radius is about 0.4 of its atom's shortest bond.", "Without a U, r²SCAN+rVV10 can turn an insulating oxide or halide with moments into a metal.", "r²SCAN+rVV10 can give a metal moments that are too large, or that the real one lacks, and can choose the wrong order."], "caution": "Some of these results are doubtful; see the notes after them.", "values": {"magnetic_order": "ferromagnetic", "kind_of_order_is_decided_in_this_method": false, "net_moment_μB_per_formula_unit": 0.92, "magnetisation_T": 0.051, "site_moments_μB": {"Br": 0.14, "Cl": 0.1}, "spin_polarisation_at_fermi_level_percent": -44, "list_of_orders": [{"order": "parallel spins", "energy_meV_per_magnetic_atom": 0}, {"order": "no moments", "energy_meV_per_magnetic_atom": 2.0}]}, "structure": {"cell": {"a": 9.86, "c": 8.67}, "sites": [["K", "4a", 0, 0, 0], ["Br", "8d", 0.3145, 0.25, 0.125], ["Cl", "16e", 0.0174, 0.6859, 0.9396]], "relaxed_in": "r²SCAN+rVV10", "starting_structure": "a calculated one from the Alexandria database"}, "ground_state": {"method": "r²SCAN+rVV10", "program": "dft", "energy_above_hull_meV_per_atom": 88}, "notes_on_the_results": {"notes": ["By their coarse meshes of k-points, the list's energies can be several meV off.", "The polarisation is averaged over about 0.1 eV, and is negative since it favours the minority spin.", "The magnetic order is undecided, since the lowest states are too close to rank with confidence. One of them has no moments, and the values are for another.", "No state is clearly lower than this one, of those found from seven collinear starts. The list's distances and energies, per Br or Cl atom, are from rougher runs with fewer k-points, on the structure relaxed from parallel spins. With the full k-points, and relaxed only where that promised a gain, the best other state lies 1.8 meV per Br or Cl atom higher. One rougher run, whose opposed spins are slight within the atomic spheres, ended 1.0 meV per Br or Cl atom above parallel spins, and isn't counted among the other states.", "The majority spin has a gap of 2.87 eV, with the Fermi level within 0.05 eV of its lower edge."]}}